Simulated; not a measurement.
{"series": "The resistance of the (42-63) twin boundary in WC type conductors", "what_changes": "the conductor, and with it any crystal structure and the boundary's lowest form, such as which element lies on its plane", "about": "These values are gathered from the members' own records, and the series may have further members that aren't given here. A pair of members is compared in the methods that have both. The methods disagree on it if two put it in opposite orders, each by more than any stated margin, and it's otherwise too close to tell if one is within that margin. Signs are counted likewise. A percentage is null where the mean size is within the margin. Agreement between methods doesn't show that they're right.", "quantities": [{"quantity": "the specific resistance at 300 K, in fΩ m²", "methods_and_checks": ["Landauer transmission from plane-wave DFT, in r²SCAN, PBEsol and LAK (the meta-GGA of Lebeda, Aschebrock and Kümmel), across one flat, ordered boundary that r²SCAN relaxed from potentials' proposals. The resistance leaves out the perfect crystals' ballistic one. We found no usable measurement of the resistance of a boundary or fault in such a compound. On elemental metals' clean boundaries this method missed its lab check, as in earlier studies, since real polycrystals resisted up to several times as much."], "members": [{"member": "MoP (WC type)", "r²SCAN": 2.61, "PBEsol": 2.45, "LAK": 2.77}, {"member": "TaN (WC type)", "note": "Few or none of the search's random starts led straight to this form, so a lower one may well exist. In r²SCAN, PBEsol and LAK: a crystal has few channels. ", "r²SCAN": 142.0, "PBEsol": 103.0, "LAK": 188.0}], "agreement": {"margin": 0.02, "all methods": {"on_each_member's_sign": {"agree": 2, "disagree": 0}, "on_each_pair's_order": {"agree": 1, "disagree": 0}}, "PBEsol against r²SCAN": {"on_each_member's_sign": {"agree": 2, "disagree": 0}, "on_each_pair's_order": {"agree": 1, "disagree": 0}, "mean_difference": -19.6, "mean_absolute_difference_as_percent_of_the_mean_size": 27.1, "mean_absolute_difference_in_changes_between_members_as_percent_of_their_mean_size": 27.9}, "LAK against r²SCAN": {"on_each_member's_sign": {"agree": 2, "disagree": 0}, "on_each_pair's_order": {"agree": 1, "disagree": 0}, "mean_difference": 23.1, "mean_absolute_difference_as_percent_of_the_mean_size": 31.9, "mean_absolute_difference_in_changes_between_members_as_percent_of_their_mean_size": 32.9}}}]}